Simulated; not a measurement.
{"film": "amorphous In–Ga–Zn oxide (In:Ga:Zn = 1:1:2)", "defect": "one added H", "method": "Plane-wave PAW DFT in VASP 6.6.1, with the potentials In_d, Ga_d_GW, Zn, O and H, at 450 eV, in a periodic amorphous cell of about 72 metal atoms, made self-consistent at the one k-point (¼, ¼, ¼). Each run begins with a rough one in PBEsol, which in a charged cell gives a BRMIX warning, as it starts from neutral atoms. Every run is a single point at a structure that r²SCAN relaxed in our DFT code, in a cell that a learned potential had quenched. A defect's structure is a minimum from a search about one site. It needn't be the lowest there, nor its charge the stable one. The cell has one defect for about 100 O, and a uniform background cancels any charge. Its O are matched to the perfect film's by the least movement, which also names any vacant site, and a distance from the defect is from the nearest of that site and its H. r²SCAN and LAK are meta-GGAs, and HSE06 is a screened hybrid. A quadrupole coupling, as NMR sees it, is C_Q = eQV_zz/h, where V_zz is the largest principal value in size of the electric field gradient at the nucleus, with the atoms at rest and no spin. η is that tensor's asymmetry, from 0 to 1, and near 1 the sign of C_Q means little. Q is 2.85783 for ²H, −25.58 for ¹⁷O, 772 for ¹¹⁵In, 107 for ⁷¹Ga and 122 for ⁶⁷Zn, in mb (Pyykkö, Mol. Phys. 116, 1328, 2018), the last good to 8%. The cores are frozen, so their polarisation is left out. The atoms described are any H, any hydroxyl's O, the nearest metal to any H on metal and, where electrons are trapped, the nearby metal or pair of metals whose spheres gain most s electrons in r²SCAN. Beside an H, those must also match the metals that hold the electrons in our DFT code. If that leaves no O or no metal, the most changed one is added, which is that within 4 Å whose 1s level the defect moves most, up or down. In, Ga and Zn count as bonded to O within 2.65, 2.35 and 2.5 Å, and to H within 2.45, 2.2 and 2.25, and H to O within 1.3.", "film's_making": "The film is modelled by 8 cubic, periodic and stoichiometric cells of 162 atoms, with no surface and no hydrogen of their own. A learned potential cooled each from a melt, at 30 K/ps from 1,900 to 700 K, at no pressure. Most compositions were cooled more slowly, but those like this one then tend to crystallise. r²SCAN relaxed the cells to zero pressure, though a cube keeps a shear stress of about 1 GPa, and aged them: it put a vacancy (neutral, and +2) or a proton at each O, or a hydride beside each metal atom, relaxed, undid that and relaxed again, and kept any form that was over 0.04 eV lower with no O–O or metal–metal bond. A wider search can still find lower ones. A sputtered or ALD film isn't made so, and its structure may differ.", "known_errors": "Against PySCF's r²SCAN with all electrons in 11 small molecules, the gradients at In, Ga and Zn were on average 10 to 12% too small with the usual potentials, and 2 to 4% with semicore ones, which free the next s and p shells. With either they were about 4% too small at O, and 3% too large at H. In four cells of amorphous InGaZnO₄, semicore potentials raised In's by 10%, Ga's by 9% and Zn's by 4%. No value here is corrected for that. In five defects' cells with the usual potentials, a cutoff of 600 eV or four k-points moved an element's in r²SCAN by under 1% on average. No larger cell was tried, and no second code has repeated a film.", "lab_check": "Against seven measured couplings of Zn, Ga and O in crystalline oxides and hydroxides, r²SCAN's median miss was 20%, which misses our bar of 15%, LAK's 20% and HSE06's 18%. r²SCAN's were 20 to 26% too small at three Ga, 43% at the one Zn, and up to 17% too large at three O. With semicore potentials, which we tried afterwards, its median miss was 18%. We found none at In or H, or in a film.", "series": "Quadrupole couplings: added H atoms in amorphous In–Ga–Zn oxide (In:Ga:Zn = 1:1:2)", "cell": {"name": "cell 8, site 121", "atoms_with_no_defect": "In18 Ga18 Zn36 O90", "side_Å": 12.73, "film's_density_g/cm³": 5.67}, "charge": "+1", "hydrogen_is": "a hydroxyl", "atoms_within_4_Å_of_the_defect_or_described_below,_by_their_numbers_in_this_cell,_xyz_in_Å": "H 162: 0.00 0.00 0.00; O 77: -0.06 -0.35 0.94; O 146: 0.28 0.47 -1.47; Ga 35: 1.51 -1.14 1.56; Zn 44: 2.28 0.71 -1.01; O 156: -0.55 2.47 0.82; Ga 30: -0.09 -0.99 -2.47; In 16: -1.43 0.84 2.14; In 9: -0.26 2.49 -1.31; O 105: 0.96 -2.21 -1.49; O 106: 2.95 -0.37 0.66; Zn 49: -2.55 -1.76 -0.72; O 121: -3.20 -0.23 0.20; O 74: 1.81 2.55 -0.72; Ga 33: 0.11 -3.22 -0.24; Zn 65: 1.30 2.78 1.24; O 87: 1.17 -2.97 1.33; O 119: -1.69 -1.82 -2.44; O 114: -1.59 -3.10 0.29; O 104: 1.30 -0.86 3.34; O 83: -2.40 2.42 -1.60; O 159: -1.95 -0.80 3.29; Zn 53: -3.65 0.95 -1.24", "about_this_form": ["The film doesn't go back once this defect is undone, so its changes include a lasting rearrangement."], "nuclei": [{"nucleus": "²H of atom 162", "is": "a hydroxyl's H", "neighbours_(and_how_many_O_each_metal_has)": "nearest O at 1.006 and 1.57 Å; its O has Ga at 1.87 Å (4 O), In at 2.16 Å (5 O)", "C_Q_MHz": {"r²SCAN": 0.172, "LAK": 0.169, "HSE06": 0.172}, "η": {"r²SCAN": 0.09, "LAK": 0.09, "HSE06": 0.09}}, {"nucleus": "¹⁷O of atom 77", "is": "a hydroxyl's O", "neighbours_(and_how_many_O_each_metal_has)": "Ga at 1.87 Å (4 O), In at 2.16 Å (5 O); H at 1.006 Å", "from_the_defect_Å": 1.01, "in_the_perfect_film": "Ga at 1.83 Å (4 O), Zn at 1.98 Å (4 O), In at 2.11 Å (5 O)", "moved_from_there_Å": 0.28, "in_the_perfect_film_in_r²SCAN": {"C_Q_MHz": -4.68, "η": 0.85}, "C_Q_MHz": {"r²SCAN": 5.67, "LAK": 5.51, "HSE06": 5.84}, "η": {"r²SCAN": 0.4, "LAK": 0.52, "HSE06": 0.38}}, {"nucleus": "⁷¹Ga of atom 35", "is": "the most changed metal within 4 Å", "neighbours": "O at 1.81, 1.86, 1.87 and 1.88 Å; nearest metal Ga at 3.06 Å", "from_the_defect_Å": 2.45, "in_the_perfect_film": "O at 1.83, 1.87, 1.87 and 1.91 Å; nearest metal Ga at 3.13 Å", "moved_from_there_Å": 0.23, "in_the_perfect_film_in_r²SCAN": {"C_Q_MHz": -7.7, "η": 0.88}, "C_Q_MHz": {"r²SCAN": -11.4, "LAK": -11.5, "HSE06": -12.1}, "η": {"r²SCAN": 0.69, "LAK": 0.7, "HSE06": 0.68}}], "other_atoms_within_4_Å": {"columns": "the atom (and its neighbours), its distance from the defect in Å, C_Q in MHz in the perfect film in r²SCAN, the same here in r²SCAN, LAK and HSE06, and η here in r²SCAN", "rows": ["O 146 (InGaZn) 1.57 4.43 3.09 2.83 3.27 0.91", "Zn 44 (4 O) 2.59 28.4 -23.8 -24.3 -24.7 0.25", "O 156 (In2Zn2) 2.65 2.08 1.73 1.64 1.83 0.47", "Ga 30 (4 O) 2.67 20.0 16.1 16.2 16.9 0.76", "In 16 (5 O) 2.70 242 299 295 314 0.57", "In 9 (5 O) 2.83 154 222 219 236 0.73", "O 105 (Ga2Zn) 2.84 3.41 5.09 4.69 5.32 0.78", "O 106 (GaZn3) 3.04 -3.23 3.33 3.20 3.45 0.98", "Zn 49 (4 O) 3.18 19.2 27.9 28.3 28.5 0.73", "O 121 (InZn2) 3.21 -2.79 1.11 1.07 1.16 0.67", "O 74 (In2Zn2) 3.21 2.14 1.15 0.96 1.29 0.61", "Ga 33 (4 O, was 5 O) 3.23 17.2 -21.0 -21.0 -22.0 0.60", "Zn 65 (4 O) 3.31 -21.7 21.0 21.4 -21.6 0.96", "O 87 (Ga2Zn2) 3.46 3.86 2.42 2.31 2.47 0.79", "O 119 (GaZn2, was Ga2Zn) 3.49 5.28 5.33 4.96 5.48 0.28", "O 114 (Ga2Zn) 3.49 5.74 5.46 5.02 5.66 0.82", "O 104 (Ga2Zn) 3.69 4.62 4.52 4.23 4.66 0.26", "O 83 (In3Zn) 3.77 -1.76 -2.26 -2.06 -2.41 0.58", "O 159 (InZn2) 3.90 4.97 5.27 4.87 5.51 0.29", "Zn 53 (4 O) 3.97 25.1 19.7 20.1 20.2 0.25"]}, "run_times": ["r²SCAN ground state, with core levels and field gradients, in VASP, 2 runs (162 to 163 atoms): 657 to 724 s each on 16 vCPUs (AMD EPYC, Intel Xeon).", "LAK ground state, with core levels and field gradients, in VASP (163 atoms): 1,196 s on 16 vCPUs (Intel Xeon).", "HSE06 ground state, with core levels and field gradients, in VASP (163 atoms): 2,705 s on 16 vCPUs (Intel Xeon)."]}